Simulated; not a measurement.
{"formula": "SrCdGeSe4", "space_group": "Ama2", "property": "spin–orbit splittings at the band edges", "method": {"name": "r²SCAN with spin–orbit coupling", "program": "dft", "known_error": "In our tests on 11 semiconductors with no atom heavier than tellurium, r²SCAN's split-off energies were typically 5% under the measured ones (in Carrier and Wei, arXiv:cond-mat/0403409), while its gaps are usually too narrow, and its spin splittings have had only one test against measurement (Sakano et al., arXiv:1205.3005)."}, "notes": ["The bands, and so the gap, were made self-consistent with spin–orbit coupling, with no atom moved.", "Coordinates of k are in the reciprocal axes of the conventional cell.", "The remaining notes are on the crystal's structure and ground state.", "The gap in r²SCAN+rVV10 is typically 20 to 30% too narrow, by our tests."], "structure": {"cell": {"a": 10.827, "b": 10.683, "c": 6.689}, "sites": [["Sr", "4a", 0, 0, 0], ["Cd", "4b", 0.25, 0.1656, 0.4368], ["Ge", "4b", 0.25, 0.2806, 0.9873], ["Se", "4b", 0.25, 0.0896, 0.8028], ["Se", "4b", 0.25, 0.4365, 0.7436], ["Se", "8c", 0.0754, 0.2698, 0.201]], "relaxed_in": "r²SCAN+rVV10", "starting_structure": "a guess, made by putting other elements into another crystal's structure, and relaxing or resizing it with learned potentials"}, "values": {"r²SCAN_gap_without_the_coupling_eV": 1.82, "r²SCAN_gap_with_the_coupling_eV": 1.79, "valence_top_at": "zone-boundary point k = (0, 1, 0)", "conduction_bottom_at": "zone-boundary point k = (0, 1, 0)", "valence_spin_splitting_meV": 0, "valence_spin_splitting_coefficient_α_eV_Å": 0.1, "conduction_spin_splitting_meV": 0, "conduction_spin_splitting_coefficient_α_eV_Å": "under 0.05"}, "measured": ["Measured: band gap 1.9 eV (orthorhombic)."], "ground_state": {"method": "r²SCAN+rVV10", "program": "dft", "energy_above_hull_meV_per_atom": 0, "magnetic_order": "none"}, "notes_on_the_results": {"notes": ["Without the coupling, neither edge is a threefold level that lies clear of the other bands, so no split-off energy is given.", "Spins at the valence edge: the band's two branches lie within 1 meV of each other. Near the zone-boundary point k = (0, 1, 0) they part by 2αk, with a linear coefficient α of 0.10 eV Å along [0 1 0], under 0.05 along [1 0 0], and next to nothing at right angles to both. The spins mix Rashba's pattern with Dresselhaus's. Their component along any one axis makes up at most 87% of their squared length, with each direction of k weighted by its splitting squared. Rashba's pattern makes up 84% of the spins' squared length, with the same weights.", "Spins at the conduction edge: the band's two branches lie within 1 meV of each other. Near the zone-boundary point k = (0, 1, 0) they have no splitting that is linear in k, or one with a coefficient under 0.05 eV Å. The fit gives about 0.032, which is too small to be resolved here."]}, "run_times": {"this_property": ["r²SCAN single point, 2 runs (14 atoms): 19 s (32 k-points) and 45 s (108 k-points) on 4 vCPUs (Intel Xeon).", "r²SCAN single point with band energies (14 atoms, 32 k-points, bands at 54 k-points): 19 s on 16 vCPUs (Intel Xeon).", "r²SCAN single point with band energies (14 atoms, 32 k-points, bands at 4 k-points): 18 s on 4 vCPUs (Intel Xeon).", "r²SCAN+SOC single point with band energies (14 atoms, 32 k-points, with a search for the band edges over many further k-points): 2.3 min on 16 vCPUs (Intel Xeon).", "Together these used 48 vCPU-minutes."]}}